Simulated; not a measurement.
{"property": "energy of a planar fault", "host": "GaN", "host_structure": "wurtzite", "fault": "I2 stacking fault on (0 0 0 1)", "condition": "10×10²⁰ free holes per cm³", "series": ["The I2 stacking fault on (0 0 0 1) in wurtzite GaN, by free carriers"], "definition": "The energy is the excess over the perfect crystal, for each unit of the fault's area. The carriers have a uniform background of opposite charge in place of dopants, in the neutral crystal's lattice. The smearing weakens their binding, and a deep level can draw only on the carriers of this short cell.", "method": "r²SCAN, with plane waves and PAW, in a periodic cell of 40 atoms with no vacuum, and one fault in its 52 Å. The stacking defines the structure, so none was searched for. The atoms and the cell relaxed along the normal, keeping the threefold symmetry. The plane waves faded out smoothly about a cutoff of 510 eV, with Gaussian smearing of 0.1 eV, and energies are taken to zero width. It was relaxed on 16×16×1 (generalised) k-points, and its energy is on 32×32×2 (generalised). The DFT code's search for lower electronic states ran on each final structure, on the coarser mesh, and included magnetic ones. HSE06, PBEsol and LDA repeated it as single points on r²SCAN's structures, at 480, 480 and 480 eV. The structures were scaled by 1.000 for PBEsol and 0.991 for LDA, which brings the pure host to that functional's own volume. HSE06 took the coarser mesh, and its energies add r²SCAN's change from that to the finer one. There is no spin–orbit coupling, and no vibration or temperature. Neighbours are listed out to 2.37 Å, or to 1.22 times the nearest one's distance if that is more.", "known_errors": "Against measured intrinsic, I2 and single Shockley faults in 20 semiconductors, the median error was 10% (6 mJ/m²) in r²SCAN, 11% in HSE06, 18% in PBEsol and 29% in LDA. r²SCAN missed by a factor of 1.7 to 4.6 in ZnO, where it was low, and in GaN, InN, BeO, ZnS and ZnSe, where it was high. Other stackings' energies weren't checked. Cells half as long again moved 14 faults' energies by 1.2 mJ/m² (0.5%) on average, and at most by 9 (2.5%). The effect of strain or of carriers hasn't been checked against measurements.", "fault_energy_mJ_per_m2": {"r2SCAN": 52.0, "HSE06": 70.5, "PBEsol": 43.2, "LDA": 40.3}, "agreement": "The methods agree on the sign. They span 30.2, or 59% of their mean size.", "at_the_fault_r2SCAN": {"energy_for_each_cell_of_the_plane_meV": 28.5, "area_of_that_cell_ang2": 8.78, "on_the_coarser_mesh_mJ_per_m2": 51.8, "expansion_along_the_normal_ang": 0.008, "layers_by_cubic_or_hexagonal_stacking": "hhhhhhhhhcchhhhhhhhh", "nearest_inequivalent_atoms": [{"element": "Ga", "height_ang": -4.87, "stacking": "hexagonal", "neighbours_ang": "4 N at 1.948", "bader_charge_e": 1.67}, {"element": "N", "height_ang": -2.92, "stacking": "hexagonal", "neighbours_ang": "4 Ga at 1.948", "bader_charge_e": -1.64}, {"element": "Ga", "height_ang": -2.27, "stacking": "cubic", "neighbours_ang": "4 N at 1.948", "bader_charge_e": 1.67}, {"element": "N", "height_ang": -0.32, "stacking": "cubic", "neighbours_ang": "4 Ga at 1.949", "bader_charge_e": -1.64}, {"element": "Ga", "height_ang": 0.32, "stacking": "cubic", "neighbours_ang": "4 N at 1.949", "bader_charge_e": 1.66}, {"element": "N", "height_ang": 2.27, "stacking": "cubic", "neighbours_ang": "4 Ga at 1.949", "bader_charge_e": -1.64}, {"element": "Ga", "height_ang": 2.92, "stacking": "hexagonal", "neighbours_ang": "4 N at 1.949", "bader_charge_e": 1.66}, {"element": "N", "height_ang": 4.87, "stacking": "hexagonal", "neighbours_ang": "4 Ga at 1.948", "bader_charge_e": -1.65}]}, "perfect_crystal_r2SCAN": {"space_group": "P6_3mc (186)", "unstrained_cell_to_which_the_indices_refer": {"a_ang": 3.184, "b_ang": 3.184, "c_ang": 5.184, "alpha": 90.0, "beta": 90.0, "gamma": 120.0}, "bulk_modulus_at_fixed_shape_and_sites_GPa": 197, "unstrained_gap_eV": 2.37, "atoms": [{"element": "N", "neighbours_ang": "3 Ga at 1.946, 1 Ga at 1.953", "bader_charge_e": -1.65}, {"element": "Ga", "neighbours_ang": "3 N at 1.946, 1 N at 1.953", "bader_charge_e": 1.67}]}, "structure_r2SCAN": {"space_group": "R3m (160)", "cell_ang": [[3.184, 0.0, 0.0], [1.592, 2.757, 0.0], [-1.592, -0.919, 51.851]], "atoms_ang": ["Ga 0.000 0.000 -0.004", "N 0.000 0.000 1.949", "Ga 1.592 0.919 2.588", "N 1.592 0.919 4.541", "Ga 0.000 0.000 5.180", "N 0.000 0.000 7.133", "Ga 1.592 0.919 7.772", "N 1.592 0.919 9.725", "Ga 0.000 0.000 10.364", "N 0.000 0.000 12.317", "Ga 1.592 0.919 12.956", "N 1.592 0.919 14.909", "Ga 0.000 0.000 15.548", "N 0.000 0.000 17.501", "Ga 1.592 0.919 18.141", "N 1.592 0.919 20.093", "Ga 0.000 0.000 20.735", "N 0.000 0.000 22.686", "Ga 1.592 0.919 23.328", "N 1.592 0.919 25.279", "Ga 3.184 1.838 25.923", "N 3.184 1.838 27.875", "Ga 0.000 0.000 28.519", "N 0.000 0.000 30.470", "Ga 3.184 1.838 31.110", "N 3.184 1.838 33.062", "Ga 0.000 0.000 33.702", "N 0.000 0.000 35.654", "Ga 3.184 1.838 36.294", "N 3.184 1.838 38.247", "Ga 0.000 0.000 38.886", "N 0.000 0.000 40.839", "Ga 3.184 1.838 41.478", "N 3.184 1.838 43.431", "Ga 0.000 0.000 44.070", "N 0.000 0.000 46.023", "Ga 3.184 1.838 46.663", "N 3.184 1.838 48.615", "Ga 0.000 0.000 49.255", "N 0.000 0.000 51.207"]}, "run_times": ["r²SCAN relaxation of the perfect crystal, in the DFT code (4 atoms): 12 s on 8 vCPUs (AMD EPYC).", "r²SCAN relaxation of a fault, with single points of it and of the perfect crystal, in the DFT code, in which at least one calculation stopped for want of memory (40 atoms): 669 s on 16 vCPUs (AMD EPYC).", "HSE06 single points on r²SCAN's structures, in the DFT code (40 atoms): 50 s on one H200.", "PBEsol search for the perfect crystal's volume, in the DFT code (4 atoms): 4 s on 8 vCPUs (AMD EPYC).", "PBEsol single points on r²SCAN's structures, in the DFT code (40 atoms): 150 s on 32 vCPUs (AMD EPYC).", "LDA search for the perfect crystal's volume, in the DFT code (4 atoms): 4 s on 8 vCPUs (AMD EPYC).", "LDA single points on r²SCAN's structures, in the DFT code (40 atoms): 136 s on 32 vCPUs (AMD EPYC)."]}